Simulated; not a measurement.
{"series": "Mg adatoms on faces of Ir", "what_changes": "the face", "about": "These values are gathered from the members' own records, and the series may have further members that aren't given here. A pair of members is compared in the methods that have both. The methods disagree on it if two put it in opposite orders, each by more than any stated margin, and it's otherwise too close to tell if one is within that margin. Signs are counted likewise. A percentage is null where the mean size is within the margin. Agreement between methods doesn't show that they're right.", "quantities": [{"quantity": "barrier for hopping, in the easiest direction, in eV", "methods_and_checks": ["Plane-wave PAW in the DFT code. Sites and paths were searched on a learned potential that was corrected to each member's first method, and were converged in every semilocal one, while any hybrid's values are single points. A barrier for hopping is the highest saddle on the lowest route that was found from the adatom's lowest site to a copy of it, less that site's energy. On flat faces, mostly of metals, r²SCAN+rVV10's barriers have a median error of 26% against 87 measurements, which misses our mark of 20%."], "members": [{"member": "Ir(100)", "r²SCAN+rVV10": 0.661, "PBEsol": 0.63, "RPBE": 0.598}, {"member": "Ir(110)", "note": "Its own record lists a doubt.", "PBEsol": 0.288, "r²SCAN+rVV10": 0.279, "RPBE": 0.268}, {"member": "Ir(111)", "r²SCAN+rVV10": 0.128, "PBEsol": 0.117, "RPBE": 0.11}], "agreement": {"margin": 0.02, "all methods": {"on_each_member's_sign": {"agree": 3, "disagree": 0}, "on_each_pair's_order": {"agree": 3, "disagree": 0}}, "PBEsol against r²SCAN+rVV10": {"on_each_member's_sign": {"agree": 3, "disagree": 0}, "on_each_pair's_order": {"agree": 3, "disagree": 0}, "mean_difference": -0.011, "mean_absolute_difference_as_percent_of_the_mean_size": 4.8, "mean_absolute_difference_in_changes_between_members_as_percent_of_their_mean_size": 7.5}, "RPBE against r²SCAN+rVV10": {"on_each_member's_sign": {"agree": 3, "disagree": 0}, "on_each_pair's_order": {"agree": 3, "disagree": 0}, "mean_difference": -0.0307, "mean_absolute_difference_as_percent_of_the_mean_size": 8.6, "mean_absolute_difference_in_changes_between_members_as_percent_of_their_mean_size": 9.8}}}, {"quantity": "adsorption energy, in eV", "methods_and_checks": ["Plane-wave PAW in the DFT code. Sites and paths were searched on a learned potential that was corrected to each member's first method, and were converged in every semilocal one, while any hybrid's values are single points. An adsorption energy is from the clean slab and the free atom, and is negative where the atom binds. Against 26 measured adsorption energies of metal atoms, nearly all on metals, r²SCAN+rVV10's median error is 26% (0.53 eV; always guessing the measured median gives 15%), and it binds too strongly in 21. That misses our mark of 10%."], "members": [{"member": "Ir(100)", "r²SCAN+rVV10": -3.911, "PBEsol": -3.652, "RPBE": -2.985}, {"member": "Ir(110)", "note": "Its own record lists a doubt.", "PBEsol": -3.468, "r²SCAN+rVV10": -3.606, "RPBE": -2.797}, {"member": "Ir(111)", "r²SCAN+rVV10": -2.995, "PBEsol": -2.819, "RPBE": -2.189}], "agreement": {"margin": 0.02, "all methods": {"on_each_member's_sign": {"agree": 3, "disagree": 0}, "on_each_pair's_order": {"agree": 3, "disagree": 0}}, "PBEsol against r²SCAN+rVV10": {"on_each_member's_sign": {"agree": 3, "disagree": 0}, "on_each_pair's_order": {"agree": 3, "disagree": 0}, "mean_difference": 0.191, "mean_absolute_difference_as_percent_of_the_mean_size": 5.5, "mean_absolute_difference_in_changes_between_members_as_percent_of_their_mean_size": 13.2}, "RPBE against r²SCAN+rVV10": {"on_each_member's_sign": {"agree": 3, "disagree": 0}, "on_each_pair's_order": {"agree": 3, "disagree": 0}, "mean_difference": 0.847, "mean_absolute_difference_as_percent_of_the_mean_size": 24.2, "mean_absolute_difference_in_changes_between_members_as_percent_of_their_mean_size": 13.1}}}]}